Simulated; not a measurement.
{"material": "Al₀.₁₂₅Ga₀.₈₇₅N/In₀.₁₂₅Al₀.₈₇₅N on GaN(0001)", "family": "junctions of wurtzite nitrides and oxides", "design": {"substrate": "GaN", "face": "0001", "first": "Al0.125Ga0.875N", "second": "In0.125Al0.875N"}, "junction": "Al₀.₁₂₅Ga₀.₈₇₅N/In₀.₁₂₅Al₀.₈₇₅N on GaN(0001)", "substrate": "GaN", "face": "0001", "method": "VASP. Each layer is strained to the substrate's lattice and relaxed in r²SCAN+rVV10. Its band edges are HSE06's, plus the shift that spin–orbit coupling gives the valence edge in r²SCAN. A superlattice of the two, relaxed in r²SCAN, lines them up. An alloy's conduction edge is the centre of its lowest unfolded valley.", "check_against_measurements": {"summary": "Against ten measured wurtzite junctions, all with GaN or ZnO as one side, changes in the barrier for holes were worse than predicting none. That comes from ScAlN on GaN, which missed a second-hand value (Jin et al., 2020, as quoted by Lonergan et al., 2026) by 0.79 eV. Our DFT code gives the same barrier within 0.01, and the cause is unchecked. Scandium was left out of these rules after that was seen. The other nine missed by 0.07 on average, where their measured barriers average only 0.11 and none is over 0.25, so they miss the bar too. Of four barriers for electrons, two came out at about half the measured value, and one at over twice it. Larger barriers are unchecked, and the gaps weren't scored.", "properties": {"barrier for electrons": {"bar": "missed, with only four measured junctions against the six needed, which were 0.18 eV off on barriers that average 0.33", "least_change_taken_as_resolved": "0.35 eV"}, "barrier for holes": {"bar": "missed, with an error in a change of 0.25 eV, or 0.09 without one junction with scandium, where predicting no change has 0.17 and the bar is half of that", "least_change_taken_as_resolved": "0.35 eV"}}, "failed": {"barrier for holes, counting one junction with scandium, which was then left out of the family": "an error in a change of 0.25 eV, against a bar of 0.09 and 0.17 for predicting no change"}}, "limits": "The atoms are at rest and the interfaces abrupt. Each layer is taken as coherent and uniform, whether or not it could be grown so. This method's gaps are mostly too small, by up to about 0.3 eV in cubic III–V compounds, 0.5 in cubic II–VI ones and 0.9 in ZnO, so it can close a narrow gap that is really open. On this polar face the layers' polarisation gives them fields. The barriers are the steps at the interfaces, without those. An alloy's small cell can split its top valence bands without any strain, which lifts its valence edge. The small cell also mixes the valleys, so the conduction edge can lie 0.3 eV above the cell's lowest level, and is then uncertain by about 0.1. The line-up is the mean over two cuts of the alloy's cell, of which the first is shown.", "definition": "A barrier is the step in energy that a carrier meets in passing from the first layer into the second, as the mean of the superlattice's two interfaces. For electrons it is the second layer's conduction edge less the first's, and for holes the first layer's valence edge less the second's.", "barriers_eV": {"HSE06": {"electrons": 0.496, "holes": 0.376}, "HSE06 with spin–orbit coupling": {"electrons": 0.496, "holes": 0.376}}, "alignment_as_calculated": "of type I, with both carriers in the first layer", "fields_along_0001_in_the_superlattices_layers_MV_per_cm": [-2.9, 3.6], "first_layer": {"material": "Al0.125Ga0.875N", "cell": "one special quasirandom structure of 32 atoms", "unstrained_a_by_Vegards_law_A": 3.172, "mean_strain_in_plane_percent": 0.32, "strain_along_growth_axis_percent": -0.09, "mean_tensile_stress_in_plane_GPa": 1.6, "mean_bond_lengths_A": {"Al–N": 1.899, "Ga–N": 1.949}, "band_gap_eV": {"HSE06": 3.467, "HSE06 with spin–orbit coupling": 3.466}, "HSE06_valleys_above_conduction_edge_eV": {"Γ": [0.0], "U": [2.03, 2.03, 2.03], "K": [2.87], "M": [2.89, 2.9, 2.89]}, "r2SCAN_splitting_of_top_two_valence_bands_by_strain_and_the_cells_low_symmetry_eV": 0.006, "structure_before_relaxing": {"cell_A": [[6.364, 0.0, 0.0], [-3.182, 5.511, 0.0], [0.0, 0.0, 10.291]], "symbols": ["Al", "N", "Ga", "N", "Ga", "N", "Ga", "N", "Ga", "N", "Al", "N", "Ga", "N", "Ga", "N", "Ga", "N", "Ga", "N", "Ga", "N", "Ga", "N", "Ga", "N", "Ga", "N", "Ga", "N", "Ga", "N"], "positions_A": [[0.0, 1.837, 1.286], [0.0, 1.837, 3.216], [1.591, 0.919, 3.859], [1.591, 0.919, 0.643], [0.0, 1.837, 6.432], [0.0, 1.837, 8.361], [1.591, 0.919, 9.004], [1.591, 0.919, 5.788], [-1.591, 4.593, 1.286], [-1.591, 4.593, 3.216], [0.0, 3.674, 3.859], [0.0, 3.674, 0.643], [-1.591, 4.593, 6.432], [-1.591, 4.593, 8.361], [0.0, 3.674, 9.004], [0.0, 3.674, 5.788], [3.182, 1.837, 1.286], [3.182, 1.837, 3.216], [4.773, 0.919, 3.859], [4.773, 0.919, 0.643], [3.182, 1.837, 6.432], [3.182, 1.837, 8.361], [4.773, 0.919, 9.004], [4.773, 0.919, 5.788], [1.591, 4.593, 1.286], [1.591, 4.593, 3.216], [3.182, 3.674, 3.859], [3.182, 3.674, 0.643], [1.591, 4.593, 6.432], [1.591, 4.593, 8.361], [3.182, 3.674, 9.004], [3.182, 3.674, 5.788]]}, "structure_after_relaxing": {"cell_A": [[6.364, 0.0, 0.0], [-3.182, 5.511, 0.0], [0.0, 0.0, 10.3]], "symbols": ["Al", "N", "Ga", "N", "Ga", "N", "Ga", "N", "Ga", "N", "Al", "N", "Ga", "N", "Ga", "N", "Ga", "N", "Ga", "N", "Ga", "N", "Ga", "N", "Ga", "N", "Ga", "N", "Ga", "N", "Ga", "N"], "positions_A": [[0.0, 1.84, 1.289], [-0.0, 1.879, 3.19], [1.584, 0.922, 3.846], [1.553, 0.937, 0.676], [0.0, 1.844, 6.422], [-0.0, 1.839, 8.37], [1.587, 0.919, 9.016], [1.589, 0.919, 5.796], [-1.587, 4.592, 1.289], [-1.556, 4.574, 3.244], [-0.0, 3.668, 3.84], [0.0, 3.633, 0.67], [-1.582, 4.589, 6.421], [-1.586, 4.593, 8.376], [-0.0, 3.671, 9.018], [-0.0, 3.671, 5.739], [3.182, 1.836, 1.28], [3.182, 1.838, 3.225], [4.78, 0.922, 3.846], [4.811, 0.937, 0.676], [3.182, 1.835, 6.431], [3.182, 1.834, 8.385], [4.777, 0.919, 9.016], [4.775, 0.919, 5.796], [1.587, 4.592, 1.289], [1.556, 4.574, 3.244], [3.182, 3.676, 3.855], [3.182, 3.677, 0.654], [1.582, 4.589, 6.421], [1.586, 4.593, 8.376], [3.182, 3.676, 9.005], [3.182, 3.674, 5.805]]}}, "second_layer": {"material": "In0.125Al0.875N", "cell": "one special quasirandom structure of 32 atoms", "unstrained_a_by_Vegards_law_A": 3.157, "mean_strain_in_plane_percent": 0.79, "strain_along_growth_axis_percent": -0.35, "mean_tensile_stress_in_plane_GPa": 3.5, "mean_bond_lengths_A": {"Al–N": 1.909, "In–N": 2.1}, "band_gap_eV": {"HSE06": 4.338, "HSE06 with spin–orbit coupling": 4.338}, "HSE06_valleys_above_conduction_edge_eV": {"Γ": [0.0], "U": [1.48, 1.49, 1.48], "K": [1.84], "M": [2.26, 2.24, 2.26]}, "r2SCAN_splitting_of_top_two_valence_bands_by_strain_and_the_cells_low_symmetry_eV": 0.122, "structure_before_relaxing": {"cell_A": [[6.364, 0.0, 0.0], [-3.182, 5.511, 0.0], [0.0, 0.0, 10.078]], "symbols": ["In", "N", "Al", "N", "Al", "N", "Al", "N", "Al", "N", "In", "N", "Al", "N", "Al", "N", "Al", "N", "Al", "N", "Al", "N", "Al", "N", "Al", "N", "Al", "N", "Al", "N", "Al", "N"], "positions_A": [[0.0, 1.837, 1.26], [0.0, 1.837, 3.149], [1.591, 0.919, 3.779], [1.591, 0.919, 0.63], [0.0, 1.837, 6.299], [0.0, 1.837, 8.189], [1.591, 0.919, 8.818], [1.591, 0.919, 5.669], [-1.591, 4.593, 1.26], [-1.591, 4.593, 3.149], [0.0, 3.674, 3.779], [0.0, 3.674, 0.63], [-1.591, 4.593, 6.299], [-1.591, 4.593, 8.189], [0.0, 3.674, 8.818], [0.0, 3.674, 5.669], [3.182, 1.837, 1.26], [3.182, 1.837, 3.149], [4.773, 0.919, 3.779], [4.773, 0.919, 0.63], [3.182, 1.837, 6.299], [3.182, 1.837, 8.189], [4.773, 0.919, 8.818], [4.773, 0.919, 5.669], [1.591, 4.593, 1.26], [1.591, 4.593, 3.149], [3.182, 3.674, 3.779], [3.182, 3.674, 0.63], [1.591, 4.593, 6.299], [1.591, 4.593, 8.189], [3.182, 3.674, 8.818], [3.182, 3.674, 5.669]]}, "structure_after_relaxing": {"cell_A": [[6.364, 0.0, 0.0], [-3.182, 5.511, 0.0], [0.0, 0.0, 10.091]], "symbols": ["In", "N", "Al", "N", "Al", "N", "Al", "N", "Al", "N", "In", "N", "Al", "N", "Al", "N", "Al", "N", "Al", "N", "Al", "N", "Al", "N", "Al", "N", "Al", "N", "Al", "N", "Al", "N"], "positions_A": [[-0.0, 1.823, 1.212], [-0.0, 1.698, 3.331], [1.598, 0.904, 3.81], [1.73, 0.857, 0.556], [-0.0, 1.807, 6.335], [-0.0, 1.82, 8.252], [1.617, 0.911, 8.773], [1.601, 0.899, 5.729], [-1.598, 4.612, 1.183], [-1.717, 4.679, 3.086], [0.0, 3.72, 3.814], [0.0, 3.822, 0.577], [-1.614, 4.589, 6.344], [-1.616, 4.591, 8.229], [0.0, 3.694, 8.759], [-0.0, 3.671, 5.941], [3.182, 1.826, 1.23], [3.182, 1.835, 3.18], [4.766, 0.904, 3.81], [4.634, 0.857, 0.556], [3.182, 1.84, 6.282], [3.182, 1.85, 8.177], [4.747, 0.911, 8.773], [4.763, 0.899, 5.729], [1.598, 4.612, 1.183], [1.717, 4.679, 3.086], [3.182, 3.693, 3.738], [3.182, 3.661, 0.63], [1.614, 4.589, 6.344], [1.616, 4.591, 8.229], [3.182, 3.663, 8.812], [3.182, 3.676, 5.674]]}}, "superlattice_before_relaxing": {"cell_A": [[6.364, 0.0, 0.0], [-3.182, 5.511, 0.0], [0.0, 0.0, 30.587]], "symbols": ["Al", "N", "Ga", "N", "Ga", "N", "Ga", "N", "Ga", "N", "Al", "N", "Ga", "N", "Ga", "N", "Ga", "N", "Ga", "N", "Ga", "N", "Ga", "N", "Ga", "N", "Ga", "N", "Ga", "N", "Ga", "N", "Al", "N", "Ga", "N", "Ga", "N", "Al", "N", "Ga", "N", "Ga", "N", "Ga", "N", "Ga", "N", "In", "N", "Al", "N", "Al", "N", "Al", "N", "Al", "N", "In", "N", "Al", "N", "Al", "N", "Al", "N", "Al", "N", "Al", "N", "Al", "N", "Al", "N", "Al", "N", "Al", "N", "Al", "N", "In", "N", "Al", "N", "Al", "N", "In", "N", "Al", "N", "Al", "N", "Al", "N", "Al", "N"], "positions_A": [[0.0, 1.84, 1.289], [0.0, 1.879, 3.19], [1.584, 0.922, 3.846], [1.553, 0.937, 0.676], [0.0, 1.844, 6.422], [0.0, 1.839, 8.37], [1.587, 0.919, 9.016], [1.589, 0.919, 5.796], [-1.587, 4.592, 1.289], [-1.556, 4.574, 3.244], [0.0, 3.668, 3.84], [0.0, 3.633, 0.67], [-1.582, 4.589, 6.421], [-1.586, 4.593, 8.376], [0.0, 3.671, 9.018], [0.0, 3.671, 5.739], [3.182, 1.836, 1.28], [3.182, 1.838, 3.225], [4.78, 0.922, 3.846], [4.811, 0.937, 0.676], [3.182, 1.835, 6.431], [3.182, 1.834, 8.385], [4.777, 0.919, 9.016], [4.775, 0.919, 5.796], [1.587, 4.592, 1.289], [1.556, 4.574, 3.244], [3.182, 3.676, 3.855], [3.182, 3.677, 0.654], [1.582, 4.589, 6.421], [1.586, 4.593, 8.376], [3.182, 3.676, 9.005], [3.182, 3.674, 5.805], [0.0, 1.84, 11.589], [0.0, 1.879, 13.49], [1.584, 0.922, 14.146], [1.553, 0.937, 10.976], [-1.587, 4.592, 11.59], [-1.556, 4.574, 13.545], [0.0, 3.668, 14.14], [0.0, 3.633, 10.97], [3.182, 1.836, 11.58], [3.182, 1.838, 13.525], [4.78, 0.922, 14.146], [4.811, 0.937, 10.976], [1.587, 4.592, 11.59], [1.556, 4.574, 13.545], [3.182, 3.676, 14.155], [3.182, 3.677, 10.955], [-0.0, 1.823, 16.662], [-0.0, 1.698, 18.782], [1.598, 0.904, 19.26], [1.73, 0.857, 16.006], [-0.0, 1.807, 21.786], [-0.0, 1.82, 23.703], [1.617, 0.911, 24.223], [1.601, 0.899, 21.179], [-1.598, 4.612, 16.634], [-1.717, 4.679, 18.536], [-0.0, 3.72, 19.264], [-0.0, 3.822, 16.028], [-1.614, 4.589, 21.795], [-1.616, 4.591, 23.679], [-0.0, 3.694, 24.21], [-0.0, 3.671, 21.392], [3.182, 1.826, 16.68], [3.182, 1.835, 18.631], [4.766, 0.904, 19.26], [4.634, 0.857, 16.006], [3.182, 1.84, 21.732], [3.182, 1.85, 23.628], [4.747, 0.911, 24.223], [4.763, 0.899, 21.179], [1.598, 4.612, 16.634], [1.717, 4.679, 18.536], [3.182, 3.693, 19.189], [3.182, 3.661, 16.081], [1.614, 4.589, 21.795], [1.616, 4.591, 23.679], [3.182, 3.663, 24.262], [3.182, 3.676, 21.124], [-0.0, 1.823, 26.754], [-0.0, 1.698, 28.873], [1.598, 0.904, 29.352], [1.73, 0.857, 26.097], [-1.598, 4.612, 26.725], [-1.717, 4.679, 28.627], [-0.0, 3.72, 29.355], [-0.0, 3.822, 26.119], [3.182, 1.826, 26.771], [3.182, 1.835, 28.722], [4.766, 0.904, 29.352], [4.634, 0.857, 26.097], [1.598, 4.612, 26.725], [1.717, 4.679, 28.627], [3.182, 3.693, 29.28], [3.182, 3.661, 26.172]]}, "superlattice_after_relaxing": {"cell_A": [[6.364, 0.0, 0.0], [-3.182, 5.511, 0.0], [0.0, 0.0, 30.587]], "symbols": ["Al", "N", "Ga", "N", "Ga", "N", "Ga", "N", "Ga", "N", "Al", "N", "Ga", "N", "Ga", "N", "Ga", "N", "Ga", "N", "Ga", "N", "Ga", "N", "Ga", "N", "Ga", "N", "Ga", "N", "Ga", "N", "Al", "N", "Ga", "N", "Ga", "N", "Al", "N", "Ga", "N", "Ga", "N", "Ga", "N", "Ga", "N", "In", "N", "Al", "N", "Al", "N", "Al", "N", "Al", "N", "In", "N", "Al", "N", "Al", "N", "Al", "N", "Al", "N", "Al", "N", "Al", "N", "Al", "N", "Al", "N", "Al", "N", "Al", "N", "In", "N", "Al", "N", "Al", "N", "In", "N", "Al", "N", "Al", "N", "Al", "N", "Al", "N"], "positions_A": [[0.0, 1.802, 1.3], [0.0, 1.848, 3.205], [1.587, 0.913, 3.856], [1.566, 0.917, 0.651], [-0.0, 1.84, 6.416], [-0.0, 1.839, 8.369], [1.583, 0.918, 9.011], [1.592, 0.915, 5.807], [-1.612, 4.589, 1.326], [-1.571, 4.567, 3.274], [0.0, 3.652, 3.821], [0.0, 3.628, 0.864], [-1.578, 4.583, 6.415], [-1.582, 4.593, 8.375], [-0.0, 3.668, 9.014], [-0.0, 3.663, 5.731], [3.182, 1.834, 1.264], [3.182, 1.832, 3.222], [4.777, 0.913, 3.856], [4.798, 0.917, 0.651], [3.182, 1.827, 6.44], [3.182, 1.83, 8.395], [4.781, 0.918, 9.011], [4.772, 0.915, 5.807], [1.613, 4.589, 1.326], [1.571, 4.567, 3.274], [3.182, 3.662, 3.878], [3.182, 3.673, 0.588], [1.578, 4.583, 6.415], [1.582, 4.593, 8.375], [3.182, 3.679, 8.985], [3.182, 3.665, 5.825], [-0.0, 1.845, 11.592], [-0.0, 1.891, 13.51], [1.61, 0.923, 14.108], [1.548, 0.941, 10.975], [-1.591, 4.593, 11.57], [-1.563, 4.575, 13.524], [-0.0, 3.7, 14.126], [-0.0, 3.633, 10.97], [3.182, 1.846, 11.545], [3.182, 1.857, 13.482], [4.754, 0.923, 14.108], [4.816, 0.941, 10.975], [1.591, 4.593, 11.57], [1.562, 4.575, 13.524], [3.182, 3.678, 14.145], [3.182, 3.685, 10.934], [0.0, 1.835, 16.686], [0.0, 1.704, 18.794], [1.598, 0.908, 19.274], [1.727, 0.863, 16.043], [0.0, 1.809, 21.791], [0.0, 1.822, 23.696], [1.617, 0.913, 24.22], [1.602, 0.902, 21.181], [-1.595, 4.617, 16.657], [-1.715, 4.682, 18.549], [0.0, 3.724, 19.282], [-0.0, 3.83, 16.026], [-1.614, 4.593, 21.799], [-1.617, 4.593, 23.673], [0.0, 3.697, 24.207], [0.0, 3.674, 21.396], [3.182, 1.835, 16.702], [3.182, 1.84, 18.641], [4.766, 0.908, 19.274], [4.637, 0.863, 16.043], [3.182, 1.843, 21.737], [3.182, 1.853, 23.623], [4.747, 0.913, 24.22], [4.762, 0.902, 21.181], [1.595, 4.617, 16.657], [1.715, 4.682, 18.549], [3.182, 3.698, 19.203], [3.182, 3.673, 16.12], [1.614, 4.593, 21.799], [1.617, 4.593, 23.673], [3.182, 3.666, 24.261], [3.182, 3.679, 21.126], [0.0, 1.825, 26.739], [0.0, 1.698, 28.841], [1.595, 0.905, 29.329], [1.731, 0.858, 26.083], [-1.596, 4.614, 26.714], [-1.714, 4.678, 28.608], [-0.0, 3.715, 29.342], [0.0, 3.824, 26.103], [3.182, 1.825, 26.759], [3.182, 1.833, 28.699], [4.769, 0.905, 29.329], [4.633, 0.858, 26.083], [1.596, 4.614, 26.714], [1.714, 4.678, 28.608], [3.182, 3.692, 29.251], [3.182, 3.663, 26.16]]}, "run_times": ["r²SCAN+rVV10 relaxation of a strained layer in VASP, 2 runs (32 atoms): 1,412 to 1,568 s each on 16 vCPUs (AMD EPYC).", "r²SCAN and HSE06 levels of a strained layer in VASP, 2 runs (32 atoms): 1,230 to 2,691 s each on 16 vCPUs (AMD EPYC, Intel Xeon).", "r²SCAN levels of a strained layer, without and with spin–orbit coupling, in VASP, 2 runs (32 atoms): 554 to 847 s each on 16 vCPUs (AMD EPYC, Intel Xeon).", "r²SCAN relaxation of the superlattice in VASP, 2 runs (96 atoms): 2,429 to 2,636 s each on 60 vCPUs (AMD EPYC, Intel Xeon)."]}